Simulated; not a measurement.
{"formula": "VFe4Rh", "space_group": "Cmmm", "property": "magnetic ground state among collinear orders", "method": {"name": "r²SCAN", "program": "dft", "known_error": "On metals of V to Ni other than oxides and halides in our tests, it told rightly whether a magnet has a net moment or is an antiferromagnet in 82 of 96, made strong magnets' net moments 14% too large on average, and gave moments to 13 of 22 that have no magnetic order. Its competing phases and elements may have used any of our builds. Put on one zero, their energies agreed within 0.13 meV per atom in nine of ten, but about one magnetic run in fifty ended in another state."}, "notes": ["The moments are spins alone, and a site's is that within a sphere whose radius is about 0.4 of its atom's shortest bond.", "A label such as Fe1 counts that element's sites, in the structure's order.", "Moments that are too large can reverse the polarisation's sign, as they do in iron.", "In our tests r²SCAN made most magnetic metals' net moments too large, a few by over half. A weak moment can be several times too large, and even a large one may not be real."], "caution": "Some of these results are doubtful; see the notes after them.", "values": {"magnetic_order": "ferrimagnetic", "kind_of_order_is_decided_in_this_method": true, "net_moment_μB_per_formula_unit": 9.55, "magnetisation_T": 1.47, "site_moments_μB": {"V": -1.91, "Fe1": 2.89, "Fe2": 2.89, "Rh": 0.76}, "spin_polarisation_at_fermi_level_percent": -21, "list_of_orders": [{"order": "the ground state's order (spins opposed in none of the Fe2–Fe2 pairs at 2.49 Å, none of the Fe1–Fe2 pairs at 2.49 Å, all of the Fe1–V pairs at 2.57 Å, none of the Fe1–Fe1 pairs at 3.10 Å and none of the V–V pairs at 4.09 Å)", "energy_meV_per_magnetic_atom": 0}, {"order": "spins opposed in none of the Fe2–Fe2 pairs at 2.49 Å, half of the Fe1–Fe2 pairs at 2.49 Å, all of the Fe1–V pairs at 2.57 Å, none of the Fe1–Fe1 pairs at 3.10 Å and half of the V–V pairs at 4.09 Å (1.2 μB on V)", "energy_meV_per_magnetic_atom": 220}, {"order": "spins opposed in none of the Fe2–Fe2 pairs at 2.49 Å, none of the Fe1–Fe2 pairs at 2.49 Å and all of the Fe1–Fe1 pairs at 3.10 Å (no moment on V)", "energy_meV_per_magnetic_atom": 230}, {"order": "spins opposed in all of the Fe2–Fe2 pairs at 2.49 Å, half of the Fe1–Fe2 pairs at 2.49 Å, all of the Fe1–V pairs at 2.57 Å, none of the Fe1–Fe1 pairs at 3.10 Å and half of the V–V pairs at 4.09 Å (1.1 μB on V)", "energy_meV_per_magnetic_atom": 258}]}, "structure": {"cell": {"a": 4.089, "b": 9.058, "c": 4.083}, "sites": [["V", "2a", 0, 0, 0], ["Fe", "4i", 0, 0.3288, 0], ["Fe", "4j", 0, 0.1719, 0.5], ["Rh", "2c", 0.5, 0, 0.5]], "relaxed_in": "r²SCAN", "starting_structure": "a calculated one from the Alexandria database"}, "ground_state": {"method": "r²SCAN", "program": "dft", "energy_above_hull_meV_per_atom": 0}, "notes_on_the_results": {"notes": ["By their coarse meshes of k-points, the list's energies can be several meV off.", "The polarisation is averaged over about 0.1 eV, and is negative since it favours the minority spin.", "Spins are parallel out to 2.49 Å, and opposed in all of the Fe1–V pairs at 2.57 Å and in all of the Fe2–V pairs at 2.57 Å.", "This is the lowest state found from 32 collinear starts. The list's distances and energies, per V or Fe atom, are from rougher runs with fewer k-points, on the structure relaxed from parallel spins. Some spins of a parallel start turned over by themselves, so there is no relaxed parallel state to compare with. The list leaves out further states, from +241 up.", "The ground state leaves out spin–orbit coupling, which is strong on Rh, and can change or remove the moments, and with them the order and any gap."]}}